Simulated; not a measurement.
{"formula": "CrFeP", "space_group": "Pnma", "property": "orbital make-up of the electronic states", "method": {"name": "r²SCAN, with Löwdin's projections of the states", "program": "our DFT code", "known_error": "In our tests on 61 crystals, our DFT code and VASP agreed within 0.05 eV on a centre and 1 point on a share nine times in ten, but another choice of orbitals often changes a share by 10 to 60% of itself, and typically moves a centre by 0.1 eV, or by 0.3 for an early metal's d and 0.7 for a metal's p."}, "notes": ["Our DFT code projects the states on free atoms' orbitals, made orthogonal by Löwdin's method, and our own script averages over energy, so counts and shares are approximate.", "A shell's centre is the mean energy of the middle 80% of its filled states, over all its element's atoms, and its marks are the means around their 10% and 90% points. Its count includes its share of the bonds, so a formally empty shell has one too.", "Energies are from the valence-band top, and states are counted down to −12 eV, or −17 for Cr 3d and P 3p. A shell may have gaps between its marks, so its centre is a mean and needn't be a level. Weight in a distant band can pull a mark far out, and the centre too.", "The shares of the highest filled and the lowest empty state are means over any states that are degenerate with them. Those within 0.3 eV can differ, since a flatter band nearby can outweigh that state.", "The rest of the states lies in shells that aren't named, such as most elements' outer s, or in no orbital, as between the atoms. Most metals' empty p shells aren't projected on, so their neighbours' counts and shares take in part of that weight.", "The remaining notes are on the crystal's structure and ground state.", "r²SCAN's large moments can open a gap in a chalcogenide or pnictide of Fe, Co or Ni that is really a metal, as FeSe is, though a real gap may also be over twice as wide.", "r²SCAN can choose the wrong magnetic order, or give one to a crystal that really has none."], "values": {"filled_shells": {"Cr 3d": {"electrons_per_atom": 5.1, "centre_eV": -2.2, "lower_mark_eV": -5.6, "upper_mark_eV": -0.6}, "Fe 3d": {"electrons_per_atom": 7.1, "centre_eV": -1.98, "lower_mark_eV": -5.0, "upper_mark_eV": -0.6}, "P 3p": {"electrons_per_atom": 3.7, "centre_eV": -5.26, "lower_mark_eV": -7.1, "upper_mark_eV": -2.7}}, "shares_within_0.3_eV_of_the_valence_band_top_percent": {"Fe 3d": 50, "Cr 3d": 34, "P 3p": 8, "the rest": 9}, "shares_within_0.3_eV_of_the_conduction_band_bottom_percent": {"Fe 3d": 45, "Cr 3d": 43, "P 3p": 8, "the rest": 4}, "shares_of_the_highest_filled_state_percent": {"Fe 3d": 64, "Cr 3d": 27, "P 3p": 2, "the rest": 7}, "shares_of_the_lowest_empty_state_percent": {"Cr 3d": 45, "Fe 3d": 41, "P 3p": 11, "the rest": 3}}, "structure": {"cell": {"a": 5.854, "b": 3.576, "c": 6.566}, "sites": [["Cr", "4c", 0.0211, 0.25, 0.175], ["Fe", "4c", 0.1443, 0.25, 0.563], ["P", "4c", 0.2752, 0.25, 0.876]], "relaxed_in": "r²SCAN", "starting_structure": "a measured one from the Crystallography Open Database"}, "ground_state": {"method": "r²SCAN", "program": "our DFT code", "energy_above_hull_meV_per_atom": 0, "magnetic_order": "antiferromagnetic"}, "run_times": {"this_property": ["Our DFT code, r²SCAN single point with density of states (12 atoms, 200 k-points, 1,440-point k-mesh for the density of states, spin-polarised): 2.5 min on 16 vCPUs (Intel Xeon)."]}}